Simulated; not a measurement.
{"formula": "AuSO4", "space_group": "P-1", "property": "lattice thermal conductivity", "of": {"temperature_K": 300}, "method": {"name": "the phonons' Boltzmann equation with three-phonon, four-phonon and isotope scattering, and wave-like tunnelling between branches, on forces from r²SCAN+rVV10", "program": "The DFT code, and phono3py 4.13, with our own scripts for the force constants, the four-phonon rates and the isotopes' scattering", "known_error": "In our test of r²SCAN+rVV10 near 300 K on 14 crystals of layers or chains, and none of molecules, it was typically a factor of 1.4 from the measured value, and mostly too high. Our first tests had four-phonon rates from the quartic constants alone. With this record's method, on r²SCAN's or r²SCAN+rVV10's forces from the DFT code, 68 crystals' conductivities near 300 K lay a median of 12% above their measured values, and missed them by a factor of 1.3 on average. Most of those have no molecular ion."}, "notes": ["The crystal is taken as perfectly ordered, and any mixing of its elements on one kind of site, as in a solid solution, would usually lower the conductivity, and greatly if their masses differ widely.", "The conductivity is a mean over directions, for the perfect lattice as it is at 0 K, whether or not that survives to this temperature.", "The force constants were fitted to the forces in 142 randomly displaced supercells, with Born charges found by perturbation theory with r²SCAN.", "Across weak bonds the value is the least sure: in three layered crystals, other random supercells moved it by 11 to 24%, and the ratio of the best direction to the worst by up to 37%.", "The strongest bonds set the cubic forces' share, which says little of a loosely held atom.", "The carriers' medians are weighted by the heat that each mode carries, and that of the free path needn't be the product of the other two. These medians follow whichever modes still carry the heat, so more scattering can raise them.", "The carriers' speed along a direction is only its part that way, and the figures that name no direction are of the mean.", "Branches are counted from the lowest at each wavevector.", "The phonons' mesh has 847 wavevectors, and a listed mode's share of the heat is that of all its equivalent wavevectors together. The modes nearest Γ also stand for the longer waves that the mesh misses, so their shares, and those of the lowest frequencies, depend on the mesh.", "Tunnelling between branches is in the conductivity, and is left out of the shares of the heat and of the medians.", "An element's sites are numbered in the order in which the structure lists them.", "Wavevectors q are in the reciprocal axes of the conventional cell.", "The values leave out spin–orbit coupling."], "caution": "The crystal's structure or ground state is in some doubt; see the notes after the results.", "values": {"conductivity_W_per_m_K": 2.6, "conductivity_by_axis_W_per_m_K": {"a": 3.8, "b": 1.3, "c": 2.5}, "principal_conductivities_W_per_m_K": [0.83, 3.1, 3.9], "isotopically_pure_conductivity_W_per_m_K": 2.6, "conductivity_in_100_nm_grains_W_per_m_K": 2.1, "conductivity_by_axis_within_one_100_nm_grain_W_per_m_K": {"a": 3.1, "b": 1.1, "c": 2.1}, "frequency_below_which_heat_is_carried_in_100_nm_grains_cm-1": {"50%": 51, "90%": 220}, "percent_of_heat_by_the_lowest_three_branches_in_100_nm_grains": 53, "lattice_thermal_diffusivity_mm2_per_s": 1.3, "isochoric_heat_capacity_MJ_per_m3_K": 1.95, "heat_carriers": {"median_free_path_nm": 10, "median_speed_km_per_s": 1.8, "median_lifetime_ps": 6.8, "percent_of_heat_capacity_that_carries_half_the_heat": 3.5}, "heat_carriers_along_the_best_direction": {"median_speed_km_per_s": 1.5, "median_lifetime_ps": 7.1, "percent_of_heat_capacity_that_carries_half_the_heat": 1.9}, "heat_carriers_along_the_worst_direction": {"median_speed_km_per_s": 0.84, "median_lifetime_ps": 9.6, "percent_of_heat_capacity_that_carries_half_the_heat": 0.92}, "frequency_below_which_heat_is_carried_cm-1": {"50%": 41, "90%": 195}, "percent_of_heat_by_frequency_cm-1": {"0 to 50": 57, "50 to 100": 23, "100 to 150": 8, "150 to 200": 2, "200 to 250": 3, "250 to 300": 2, "over 300": 5}, "percent_of_heat_by_branch": {"1": 18, "2": 21, "3": 20, "4": 6, "5": 9, "6": 6, "7 to 36": 19}, "modes_that_carry_the_most_heat": [{"branch": 3, "at": "q = (0, 0, 1/7)", "equivalent_wavevectors": 2, "frequency_cm-1": 19, "speed_km_per_s": 3.5, "lifetime_ps": 36, "percent_of_heat": 1.8}, {"branch": 3, "at": "q = (1/11, 0, 1/11)", "equivalent_wavevectors": 2, "frequency_cm-1": 25, "speed_km_per_s": 3.2, "lifetime_ps": 32, "percent_of_heat": 1.5}, {"branch": 3, "at": "q = (1/11, 1/11, 1/11)", "equivalent_wavevectors": 2, "frequency_cm-1": 24, "speed_km_per_s": 3.1, "lifetime_ps": 28, "percent_of_heat": 1.3}, {"branch": 3, "at": "q = (1/11, 1/11, −4/77)", "equivalent_wavevectors": 2, "frequency_cm-1": 27, "speed_km_per_s": 3.5, "lifetime_ps": 25, "percent_of_heat": 1.2}, {"branch": 3, "at": "q = (1/11, 0, −4/77)", "equivalent_wavevectors": 2, "frequency_cm-1": 30, "speed_km_per_s": 3.5, "lifetime_ps": 22, "percent_of_heat": 1.2}, {"branch": 1, "at": "q = (0, 1/11, 0)", "equivalent_wavevectors": 2, "frequency_cm-1": 6, "speed_km_per_s": 2.2, "lifetime_ps": 52, "percent_of_heat": 1.1}, {"branch": 3, "at": "q = (0, 1/11, 0)", "equivalent_wavevectors": 2, "frequency_cm-1": 17, "speed_km_per_s": 3.0, "lifetime_ps": 26, "percent_of_heat": 1.0}, {"branch": 2, "at": "q = (1/11, 1/11, 1/11)", "equivalent_wavevectors": 2, "frequency_cm-1": 14, "speed_km_per_s": 2.7, "lifetime_ps": 30, "percent_of_heat": 1.0}], "heat_capacity_weighted_anharmonic_linewidth_percent_of_frequency": 2.2, "cubic_forces_at_classical_thermal_displacements_percent_of_harmonic": 14, "four_phonon_percent_of_heat_carrying_phonons_scattering": 14, "tunnelling_percent_of_conductivity": 6}, "structure": {"cell": {"a": 4.756, "b": 4.938, "c": 8.266, "alpha": 72.98, "beta": 73.05, "gamma": 68.97}, "sites": [["Au", "1a", 0, 0, 0], ["Au", "1h", 0.5, 0.5, 0.5], ["S", "2i", 0.1636, 0.4146, 0.2627], ["O", "2i", 0.1271, 0.736, 0.2266], ["O", "2i", 0.1486, 0.6412, 0.6918], ["O", "2i", 0.2821, 0.2832, 0.431], ["O", "2i", 0.3495, 0.2614, 0.1277]], "relaxed_in": "r²SCAN+rVV10", "starting_structure": "a calculated one from the Alexandria database"}, "ground_state": {"method": "r²SCAN+rVV10", "program": "dft", "energy_above_hull_meV_per_atom": 61, "magnetic_order": "none"}, "notes_on_the_results": {"notes": ["The isotopes' scattering is by Tamura's formula, with each atom's density of modes from our own sum over 27,777 wavevectors, in place of phono3py's widths.", "The four-phonon rates are our own sum of the golden rule. Beside the quartic constants, their amplitude has the cubic ones in second order, which cancel much of the quartic term where stiff bonds swing.", "Resonances, which the three-phonon rates already count, are subtracted from the four-phonon ones, and a rate that then falls below zero is set to zero.", "The direction of the lowest principal value lies 25° from b.", "The conductivity would be 17% higher without four-phonon scattering, and 3% lower in the relaxation-time approximation.", "Our own correction for the longest sound waves, which phono3py's mesh samples poorly, gives 8% of the conductivity.", "The grains' walls are taken to scatter every phonon. The conductivity in grains includes 0.16 W/(m K) of tunnelling, which was calculated again with the walls' scattering added to the modes' widths. The values by axis within one grain include tunnelling.", "Tunnelling isn't calculated again for the mean values without four-phonon scattering and with one isotope of each element, but is held at 0.16 W/(m K).", "By the fitted force constants, the lowest optical mode at Γ is 56 cm⁻¹, with 80% of its kinetic energy on Au (52% on Au1 and 28% on Au2) and 17% on O; and the lowest mode of the waves that double the cell, at q = (1/2, 1/2, 0), is 19 cm⁻¹, with 73% of its kinetic energy on Au (54% on Au1 and 19% on Au2) and 22% on O. Under 40 cm⁻¹ the fit can be off by tens of cm⁻¹, and can hide a weak instability. A mode can be low because its atoms are heavy, so these shares needn't show which atom is held most loosely.", "A separate calculation of its harmonic spectrum, by frozen waves, found no imaginary mode at its own wavevectors.", "The remaining notes are on the crystal's structure and ground state.", "The crystal lies 61 meV per atom above another structure of this formula, a measured one (COD 1510264) in space group Pbca.", "In r²SCAN+rVV10, a gap as narrow as this crystal's is often half the real one, or less."]}, "run_times": {"this_property": ["Drawing of randomly displaced supercells: 2 s on 4 vCPUs (AMD EPYC).", "r²SCAN+rVV10 single point, 130 runs: from 4 s (48 atoms, 2×2×2 k-mesh) to 58 s (60 atoms, 3×3×3 k-mesh) on 16 vCPUs, summing to 19 min.", "r²SCAN+rVV10 single point, 16 runs (36 atoms, 2×2×2 k-mesh): 13 to 18 s each on 4 vCPUs (Intel Xeon), summing to 4.2 min.", "r²SCAN DFPT permittivity and Born charges with their ground state (12 atoms, 224 k-points, further k-points of its own for the field's response): 58 s on 16 vCPUs (AMD EPYC).", "phono3py and our own script, phonon Boltzmann transport with three-phonon scattering and randomly sampled four-phonon processes, after a fit of force constants to given forces (12 atoms, 847 three-phonon q-points): 17 min on 16 vCPUs (AMD EPYC).", "Together these used 10 vCPU-hours."]}}